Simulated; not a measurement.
{"formula": "CrPt3", "space_group": "Pm-3m", "property": "relaxed structure and ground state", "method": {"name": "r²SCAN+D4", "program": "dft", "in_general": "The crystal is relaxed with density functional theory in a plane-wave PAW code, using r²SCAN+D4, with spin. That is r²SCAN, a meta-GGA functional, with the D4 correction for dispersion forces. DFT starts from a learned potential's guess (PET-MAD or PET-OMat) where that lies near the starting structure, and from the starting structure too where the guess goes far. A few collinear magnetic orders are tried wherever a moment survives, and the relaxation keeps the starting symmetry unless such an order lowers it. All this is at 0 K, for perfectly ordered crystals, without zero-point energy, spin–orbit coupling or a Hubbard U. D4 adds an attraction between pairs of atoms, whose strength goes by their elements, their numbers of neighbours and their estimated charges, and a term for triples. For many elements the pairs' strength can change abruptly with the number of neighbours, which put steps of up to 40 meV per atom in the energies of their measured crystals as we scaled the cells. Such steps turned up with Be, Na, Mg, K, Ca, Cr, Mn, Fe, Co, Ni, Rb, Sr, Tc, Ru, Pd, In, Sn, Cs, Ba, Eu, Re, Os, Tl and Pb, though seldom with some of them. Smaller ones, of up to about 7 meV per atom, also turned up with some of the other elements, most often Mo and W.", "caveats": ["In our tests, without D4, r²SCAN made most magnetic metals' net moments too large, a few by over half. A weak moment can be several times too large, and even a large one may not be real.", "r²SCAN puts the magnetic metals Cr, Fe and Co too low in energy beside many of their compounds, so one that has been made can seem unstable, most of all where that element is among its competing phases. In our tests, the formation energies of CoSb, Co₂P, Zr₂Co, HfCo₂, FeGe, FeSi and Cr₃Si lay about 0.1 to 0.2 eV per atom above measured ones, but those of Pt's alloys with Cr or Fe (CrPt₃, FePt, FePt₃ and Fe₃Pt) lay about as far below."]}, "notes": ["r²SCAN puts the magnetic metals Cr, Fe and Co too low in energy beside many of their compounds, so one that has been made can seem unstable, most of all where that element is among its competing phases. In our tests, the formation energies of CoSb, Co₂P, Zr₂Co, HfCo₂, FeGe, FeSi and Cr₃Si lay about 0.1 to 0.2 eV per atom above measured ones, but those of Pt's alloys with Cr or Fe (CrPt₃, FePt, FePt₃ and Fe₃Pt) lay about as far below.", "In our tests, without D4, r²SCAN made most magnetic metals' net moments too large, a few by over half. A weak moment can be several times too large, and even a large one may not be real.", "The dispersion term of r²SCAN+D4 can change abruptly with an atom's number of neighbours. As we scaled measured crystals' cells, this put steps of up to 41 meV per atom in the energies of some with Cr. We didn't check this crystal or its elements' references for such a step. One could make its cell and energy wrong."], "caution": "Some of these results are doubtful; see the notes after them.", "structure": {"cell": {"a": 3.889}, "sites": [["Cr", "1a", 0, 0, 0], ["Pt", "3c", 0, 0.5, 0.5]], "relaxed_in": "r²SCAN+D4", "starting_structure": "a measured one from the Crystallography Open Database", "before_relaxation": {"space_group": "Pm-3m", "cell": {"a": 3.873}, "sites": [["Cr", "1a", 0, 0, 0], ["Pt", "3c", 0, 0.5, 0.5]]}}, "values": {"volume_Å3_per_atom": 14.7, "density_g_per_cm3": 18.0, "formation_energy_eV_per_atom": -0.333, "band_gap_eV": 0.0, "magnetic_order": "antiferromagnetic", "net_spin_moment_μB_per_formula_unit": 0.0, "largest_atomic_spin_moment_μB": 3.12}, "measured": ["Measured at an unlisted temperature: a = 3.873 Å (Bronger and Klemm, Zeitschrift für anorganische und allgemeine Chemie 319, 58, 1962; COD 1524103). The relaxed volume is 1.2% larger."], "notes_on_the_results": {"notes": ["Relaxed CrPt₃: space group Pm-3m, 4 atoms in the primitive cell, 14.70 Å³ per atom, 18.00 g/cm³", "Neighbours: Cr has 12 Pt at 2.75 Å [cuboctahedron]. Pt has 4 Cr at 2.75 Å and 8 Pt at 2.75 Å [cuboctahedron]. The shortest Cr–Cr distance is 3.89 Å.", "Formation energy: −0.333 eV per atom, from antiferromagnetic bcc Cr (space group Im-3m) and fcc Pt (space group Fm-3m).", "Magnetism: undecided, since the lowest states are too close to rank with confidence. One has a net moment of 2.9 μB per formula unit, and the results here are for another, which is antiferromagnetic, with no net moment. Spins are opposed in 1/6 of the Cr–Cr pairs at 3.89 Å and in 1/3 at 5.50 Å. The spins form (100) layers 3.9 Å apart, two up and two down. The moments within atomic spheres, whose radii are about 0.4 of each atom's shortest bond and so grow with it, are Cr ±3.12; Pt ±0.05 and 0.00 μB.", "This is the lowest state found from five collinear starts. On the structure relaxed from parallel spins, rougher runs with fewer k-points give the states these energies in meV per Cr, by the share of Cr–Cr pairs that are opposed: parallel, 0; all at 3.89 Å, +3.1; this order (1/6 at 3.89 Å), +3.5; 1/3 at 3.89 Å, +107. With each relaxed and with the full k-points, this state lies 0.6 meV per Cr below parallel spins. The list leaves out further states, from +124 up.", "By our own fit to the orders' energies, the couplings compete. So a non-collinear order, which this search leaves out, is likely to be lower.", "This order strains the crystal by up to 0.5% and shifts atoms by up to 0.04 Å, which is averaged out in the structure above.", "Band gap (r²SCAN+D4): none, so it is a metal. The density of states at the Fermi level, averaged over about 0.1 eV, is 1.23 per eV per atom."]}, "run_times": {"this_calculation": ["r²SCAN+D4 single point, 9 runs (spin-polarised): from 5 s (4 atoms, 128 k-points) to 20 s (8 atoms, 12×12×12 k-mesh) on 4 vCPUs (Intel Xeon), summing to 99 s.", "r²SCAN+D4 single point, 3 runs (16 atoms, spin-polarised): from 11 s (256 k-points, light settings) to 28 s (864 k-points) on 16 vCPUs (AMD EPYC), summing to 50 s.", "r²SCAN+D4 relaxation, 2 runs (spin-polarised): 9 s (8 atoms, 7×7×7 k-mesh, 5 steps) and 10 s (4 atoms, 686 k-points, 4 steps) on 4 vCPUs (Intel Xeon).", "r²SCAN+D4 relaxation, 3 runs (spin-polarised): from 6 s (4 atoms, 3,456 k-points, 4 steps) to 26 s (16 atoms, 196 k-points, 5 steps) on 16 vCPUs, summing to 44 s.", "r²SCAN+D4 relaxation (8 atoms, 7×7×7 k-mesh, spin-polarised, 5 steps): 95 s on 16 vCPUs (Intel Xeon).", "r²SCAN+D4 single point, 2 runs (8 atoms, 9×9×9 k-mesh, spin-polarised): 14 to 15 s each on 16 vCPUs (AMD EPYC).", "r²SCAN+D4 single point with band energies (16 atoms, 864 k-points, bands at 111 k-points, spin-polarised): 34 s on 16 vCPUs (AMD EPYC).", "Together these used 75 vCPU-minutes."]}}